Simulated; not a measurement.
{"film": "amorphous SiO₂ with one OH group to six Si", "gas": "Xe", "method": "Plane-wave PAW DFT in VASP 6.6.1, at Γ, in fixed periodic cells with one neutral molecule or atom of the gas. The learned potential PET-MAD-S 1.6, with D3, proposed the sites and paths, and chose the optimiser's steps. Any structure here was then relaxed on r²SCAN+rVV10's own forces, with a cutoff of 400 eV and VASP's standard PAW datasets for most non-metals. Those settings also gave the vibrations, and leave multiple bonds such as N₂'s about 1% too long. Energies are single points at those structures, with more accurate datasets and a cutoff of 600 eV, in r²SCAN+rVV10, rev-vdW-DF2, PBE0-D3(BJ) and r²SCAN. The last lacks long-range dispersion, and any of them may prefer another site or path than the first's. Spin is assumed to be absent. Energies have no zero-point or thermal term, unless they say so.", "cells": "The film is modelled by 5 periodic cells, with no surface, which were chosen from 12 for a low energy and a wide gap. Each was built from chosen groups, with no dangling bond, by Wooten, Winer and Weaire's bond switching on our own rough springs, at a chosen 2.15 g/cm³, so its chemistry is assumed, and a deposited film has more defects. The learned potential PET-MAD-S 1.6 then relaxed each, with or without a brief anneal, and kept whichever of 60 or more local disturbances lowered it, and r²SCAN+rVV10 relaxed it to zero stress. This case tried 5 of them, with their atoms relaxed again in VASP.", "check_against_measurements": "This case has no verdict of its own. r²SCAN+rVV10's medians, with zero-point energy, were compared with measurements by marks that were set beforehand. Plain, melt-quenched amorphous SiO₂ passes, against silica glass. For He, Ne, H₂, O₂, Ar and N₂ the barriers to diffusion are off by 0.11 eV (14%) on average, and the permeabilities, at 200 to 1,000 °C, by a factor of 5. With Kr too, the permeabilities' activation energies are off by 0.16 eV (19%). Ar's barriers are too high, and O₂'s and N₂'s too low. SiO₂ of ordinary density that was built by bond switching is too open: its permeabilities are about 30 times too high, and their activation energies just miss their mark of 25%. A looser set of four barriers to diffusion, whose real films may differ from these cells, is off by 44%, and misses its mark of 35%. He's in amorphous ZrSiO₄ is within 1%, and water's is too low by under 10% in SiO₂ and by about a quarter in porous SiCOH, but H₂'s in hydrogenated carbon is six times too high. Against membranes that probably have pores or defects, with no mark, the activation energies of He and H₂ in SiC:H are six to eight times too high, and in the most methylated SiCOH, He's is about 20% too high and CO₂'s a third of the measured one. So a deposited film may pass a gas far more easily than these cells do.", "known_errors": "These are of the barrier to permeation in r²SCAN+rVV10, with percentages of the values' mean size. A case's cells scatter by 0.42 eV (37%) on average, as a standard deviation, so a median of five is itself rough. In cells of 22 films, nearly all of light elements, eight k-points or single points in a second code (our DFT code) each moved it by under 0.01 eV (under 1%) on average. Relaxing at the final settings moved it by 0.02 eV (1%), mostly through one cell that fell by a fifth. In the learned potential, eight copies of the cell with one molecule lowered it by 0.04 eV (3%) on average, and by up to 0.12 eV, in the 20 that converged. A harder search from another seed gave the same value, to 0.03 eV, in 24 of 28 cells, a lower one in two, a higher one in one, and no path in one. ", "film_alone": {"atoms_in_a_cell": {"Si": 36, "O": 75, "H": 6}, "density_g_per_cm3": 2.19, "median_gap_at_Γ_eV": {"r²SCAN+rVV10": 6.13, "rev-vdW-DF2": 5.36, "PBE0-D3(BJ)": 8.2, "r²SCAN": 6.26}}, "definitions": "A cell's path is the lowest that was found on which the gas can go on without end, in any one direction, through the periodic film. A window is a narrow place between two voids, and a top is a maximum of the energy along a path. The barrier to permeation is the highest top's energy minus the free gas's, and is negative where the whole path lies below that. The barrier to diffusion is that top's energy minus the cell's lowest site's, for a gas that has come to equilibrium among the sites. The gas has to stay whole, with no new covalent bond, though it may bind to a metal's ion, and H₂O, NH₃, HF and H₂ to any cation. Nothing here includes pinholes, cracks, grain boundaries, pores wider than a cell or transport after a reaction, any of which can carry far more in a real film. The potential searched the windows, dropping any hop in which the gas reacts, and it alone shows that a path joins up. DFT converged those of its tops that could be the highest, and their rivals, and then relaxed to both sides of the highest. A ring is a loop of the film's bonds at that top. The gas is followed in straight lines from the top to the minima on both sides, and may cross the smallest ring well before or after the top, which counts only if that ring is still whole. A larger ring is also named if one was found around the gas at the top. A top's lowest vibration is taken for the one along the path, and is left out. The gas's vibrations are harmonic, with the film held. One whose force constant is negative or under 0.05 eV/Å² is listed as soft, and is raised to that wherever it's used. The film's strain energy is that of its atoms as they stand, with the gas taken away, minus the relaxed film's. Two of the film's atoms count as bonded up to 0.33 Å beyond their covalent radii's sum, but not a metal to a metal, Si or Ge, nor two cations that only share an edge. A bond is listed as broken or made only if their distance also changes by more than 0.5 Å.", "cells_with_a_value": 5, "median_barrier_to_permeation_eV": {"r²SCAN+rVV10": 1.79, "rev-vdW-DF2": 1.85, "PBE0-D3(BJ)": 1.91, "r²SCAN": 2.22}, "methods_with_dispersion_agree_on_that": {"on_the_sign": true, "spread_eV": 0.12, "as_a_percent_of_r²SCAN+rVV10's": 7}, "median_barrier_to_diffusion_eV": {"r²SCAN+rVV10": 2.21, "rev-vdW-DF2": 2.22, "PBE0-D3(BJ)": 2.36, "r²SCAN": 2.31}, "r²SCAN+rVV10's_medians_with_the_gas's_zero-point_energy_eV": {"permeation": 1.81, "diffusion": 2.21}, "rough_permeability": {"about": "By transition-state theory at each cell's highest top alone: (kT/h) × (q_top/q_gas) × exp(−E/kT) × L²/(3V) ÷ RT. E is the barrier to permeation with no zero-point energy, L the path's repeat and V the cell's volume. q_top is the partition function of the gas's vibrations there, less the lowest, and q_gas the free ideal gas's in a unit volume, both from the bottoms of their wells. Every method takes r²SCAN+rVV10's vibrations. For a dilute gas, the flux through a film is this times the difference in pressure, divided by the thickness. It leaves out other paths and tops, tunnelling, the film's own motion and any change in the film on heating. It's therefore uncertain by a power of ten at best, and by many where the barrier is high, the film is cold or the cells differ.", "median_log10_of_mol_per_m_s_Pa": {"25 °C": {"r²SCAN+rVV10": -44.6, "rev-vdW-DF2": -45.5, "PBE0-D3(BJ)": -46.5, "r²SCAN": -51.9}, "200 °C": {"r²SCAN+rVV10": -33.3, "rev-vdW-DF2": -33.8, "PBE0-D3(BJ)": -34.5, "r²SCAN": -37.9}, "400 °C": {"r²SCAN+rVV10": -27.5, "rev-vdW-DF2": -27.9, "PBE0-D3(BJ)": -28.4, "r²SCAN": -30.8}}, "r²SCAN+rVV10's_in_each_cell": {"25 °C": [-65.1, -34.7, -57.3, -44.6, -37.4], "200 °C": [-46.4, -27.3, -41.4, -33.3, -28.9], "400 °C": [-37.0, -23.4, -33.3, -27.5, -24.5]}}, "by_cell": {"cell 1": {"search": "The potential tried 72 windows and relaxed 23 hops among 28 sites, in 16,260 force calls. The path repeats after 12.0 Å. DFT was run at 1 of its 4 tops, and at 1 of rival paths.", "highest_top": {"energy_above_the_free_gas_eV": {"r²SCAN+rVV10": 2.97, "rev-vdW-DF2": 2.92, "PBE0-D3(BJ)": 2.97, "r²SCAN": 3.39}, "r²SCAN+rVV10": {"it_is": "a converged saddle", "zero-point_energy_above_the_free_gas's_eV": 0.02, "gas's_wavenumbers_per_cm": [110, 150], "nearest_contacts_Å": "Xe···H 2.67, Xe···O 2.90, Xe···O 2.94, Xe···O 2.99, Xe···O 3.04, Xe···Si 3.06", "gas's_Bader_charge": 0.07, "from_its_centre_to_the_untouched_film's_nearest_atom_Å": 0.57, "film's_largest_move_Å": "H 2.21", "film's_strain_energy_eV": 1.97, "part_of_that_which_stays_once_the_film_is_relaxed_without_the_gas_eV": 0.13, "film's_bonds_changed": "none", "film's_atoms_within_4_Å_of_that_centre": "H -2.36 -0.05 -1.25; O -2.56 -0.96 -0.99; O 2.20 1.94 -0.16; O -0.59 0.67 2.86; O 2.85 -0.62 -0.87; Si 3.00 0.59 0.23; O -2.62 1.54 0.36; O 0.89 -1.36 -2.67; O 2.56 0.26 1.78; O -2.37 -0.95 1.93; O -0.70 -2.99 -1.29; Si -3.05 -1.32 0.52; O -0.19 3.02 1.70; H -2.43 2.49 0.48; Si 2.46 -0.99 -2.41; Si -0.35 -2.40 -2.75; H 2.48 2.63 -0.79; Si -2.05 0.08 3.11; Si -0.10 2.19 3.08; Si -1.45 -3.70 -0.06"}}, "barrier_to_diffusion_eV": {"r²SCAN+rVV10": 3.27, "rev-vdW-DF2": 3.16, "PBE0-D3(BJ)": 3.29, "r²SCAN": 3.33}, "the_step_across_that_top_in_r²SCAN+rVV10": {"gas's_move_Å": 6.5, "film's_largest_move_Å": 1.1, "smallest_ring_found_that_the_gas_passes_through": "Si₈O₈", "larger_ring_found_around_the_gas_at_the_top": "Si₉O₉", "top_above_the_minima_on_its_two_sides,_at_the_relaxations'_settings_eV": [2.58, 2.83]}}, "cell 2": {"search": "The potential tried 73 windows and relaxed 39 hops among 35 sites, in 20,284 force calls. The path repeats after 11.9 Å. DFT was run at 2 of its 7 tops, and at 7 of rival paths.", "highest_top": {"energy_above_the_free_gas_eV": {"r²SCAN+rVV10": 1.18, "rev-vdW-DF2": 1.29, "PBE0-D3(BJ)": 1.16, "r²SCAN": 1.56}, "r²SCAN+rVV10": {"it_is": "a converged saddle", "zero-point_energy_above_the_free_gas's_eV": 0.01, "gas's_wavenumbers_per_cm": [100, 140], "nearest_contacts_Å": "Xe···O 2.89, Xe···O 3.03, Xe···H 3.06, Xe···O 3.07, Xe···O 3.11, Xe···O 3.19", "gas's_Bader_charge": 0.05, "from_its_centre_to_the_untouched_film's_nearest_atom_Å": 2.36, "film's_largest_move_Å": "O 0.96", "film's_strain_energy_eV": 0.59, "film's_bonds_changed": "none", "film's_atoms_within_4_Å_of_that_centre": "O 2.05 -0.17 -2.03; O -2.83 0.57 -0.94; H -1.39 2.72 -0.18; O -2.33 1.20 1.59; O 2.86 -1.16 0.38; O -0.33 0.24 3.16; O 0.36 1.94 -2.57; Si -3.26 0.30 0.59; O 1.49 -1.52 2.62; O -1.07 -2.19 2.38; O -3.07 -1.27 0.92; O -1.43 -3.19 -0.08; Si 0.01 -1.34 3.24; Si 3.12 -1.06 -1.21; Si 1.84 1.27 -2.71; Si 2.36 -2.23 1.48; Si -2.16 -2.57 1.26; Si -1.60 1.22 3.04; O -1.39 3.26 -0.98; O 1.52 -3.42 0.79; Si -0.10 3.38 -1.94"}}, "barrier_to_diffusion_eV": {"r²SCAN+rVV10": 1.61, "rev-vdW-DF2": 1.67, "PBE0-D3(BJ)": 1.62, "r²SCAN": 1.64}, "the_step_across_that_top_in_r²SCAN+rVV10": {"gas's_move_Å": 4.0, "film's_largest_move_Å": 0.9, "smallest_ring_found_that_the_gas_passes_through": "Si₁₀O₁₀", "larger_ring_found_around_the_gas_at_the_top": "Si₁₂O₁₂", "top_above_the_minima_on_its_two_sides,_at_the_relaxations'_settings_eV": [1.55, 0.02]}}, "cell 3": {"search": "The potential tried 73 windows and relaxed 32 hops among 26 sites, in 22,087 force calls. The path repeats after 16.5 Å. DFT was run at 1 of its 6 tops, and at 5 of rival paths.", "highest_top": {"energy_above_the_free_gas_eV": {"r²SCAN+rVV10": 2.53, "rev-vdW-DF2": 2.62, "PBE0-D3(BJ)": 2.54, "r²SCAN": 2.96}, "r²SCAN+rVV10": {"it_is": "a converged saddle", "zero-point_energy_above_the_free_gas's_eV": 0.01, "gas's_wavenumbers_per_cm": [80, 150], "nearest_contacts_Å": "Xe···H 2.86, Xe···O 2.92, Xe···O 2.95, Xe···O 3.00, Xe···O 3.08, Xe···Si 3.11", "gas's_Bader_charge": 0.06, "from_its_centre_to_the_untouched_film's_nearest_atom_Å": 1.85, "film's_largest_move_Å": "H 1.70", "film's_strain_energy_eV": 1.85, "film's_bonds_changed": "none", "film's_atoms_within_4_Å_of_that_centre": "H -0.54 -2.70 -0.77; O 0.36 -2.67 -1.12; O -2.56 1.43 -0.27; O -0.81 2.54 1.37; O 2.68 -1.46 -0.43; Si 1.65 -2.63 -0.12; Si -2.28 1.91 1.25; O 1.34 2.93 -0.31; O 2.92 0.97 -1.07; O 1.36 -2.71 1.47; O -2.40 0.66 2.28; Si 0.62 3.24 1.13; O 2.49 -0.62 2.66; O -2.97 -1.75 1.37; Si 3.36 -0.50 -1.52; Si 2.89 2.51 -0.67; O -3.45 -0.52 -1.84; O 1.65 2.82 2.30"}}, "barrier_to_diffusion_eV": {"r²SCAN+rVV10": 2.65, "rev-vdW-DF2": 2.62, "PBE0-D3(BJ)": 2.64, "r²SCAN": 2.69}, "the_step_across_that_top_in_r²SCAN+rVV10": {"gas's_move_Å": 5.7, "film's_largest_move_Å": 1.3, "smallest_ring_found_that_the_gas_passes_through": "Si₈O₈", "larger_ring_found_around_the_gas_at_the_top": "Si₁₀O₁₀", "top_above_the_minima_on_its_two_sides,_at_the_relaxations'_settings_eV": [2.27, 1.18]}}, "cell 4": {"search": "The potential tried 72 windows and relaxed 17 hops among 27 sites, in 13,056 force calls. The path repeats after 20.6 Å. DFT was run at 1 of its 9 tops, and at 1 of rival paths.", "highest_top": {"energy_above_the_free_gas_eV": {"r²SCAN+rVV10": 1.79, "rev-vdW-DF2": 1.85, "PBE0-D3(BJ)": 1.91, "r²SCAN": 2.22}, "r²SCAN+rVV10": {"it_is": "a converged saddle", "zero-point_energy_above_the_free_gas's_eV": 0.01, "gas's_wavenumbers_per_cm": [80, 140], "nearest_contacts_Å": "Xe···O 2.88, Xe···O 3.00, Xe···O 3.04, Xe···O 3.16, Xe···O 3.25, Xe···O 3.28", "gas's_Bader_charge": 0.06, "from_its_centre_to_the_untouched_film's_nearest_atom_Å": 2.01, "film's_largest_move_Å": "H 2.36", "film's_strain_energy_eV": 1.25, "film's_bonds_changed": "none", "film's_atoms_within_4_Å_of_that_centre": "O 2.30 0.06 1.73; O -2.74 0.82 -0.90; O -0.74 1.67 -2.43; O -0.97 -2.95 0.56; O 1.87 1.82 -1.94; O 0.33 -1.12 3.07; Si -2.11 0.84 -2.40; Si 1.81 -1.32 2.45; O 1.63 -2.56 1.45; H 2.64 1.24 -1.88; O -1.84 -0.65 -2.96; Si 0.74 1.61 -3.07; Si 0.58 -3.46 0.59; O -3.27 -1.54 0.24; Si -3.64 0.06 0.22; O 1.13 -3.47 -0.93; Si -2.44 -2.89 -0.15; O 1.27 2.40 2.68; O -3.38 0.64 1.71; Si 2.60 1.51 2.41; O 1.01 0.20 -3.82"}}, "barrier_to_diffusion_eV": {"r²SCAN+rVV10": 2.21, "rev-vdW-DF2": 2.22, "PBE0-D3(BJ)": 2.36, "r²SCAN": 2.31}, "the_step_across_that_top_in_r²SCAN+rVV10": {"gas's_move_Å": 8.4, "film's_largest_move_Å": 2.4, "smallest_ring_found_that_the_gas_passes_through": "Si₈O₈", "larger_ring_found_around_the_gas_at_the_top": "Si₁₀O₁₀", "top_above_the_minima_on_its_two_sides,_at_the_relaxations'_settings_eV": [1.89, 1.9]}}, "cell 5": {"search": "The potential tried 71 windows and relaxed 16 hops among 30 sites, in 12,437 force calls. The path repeats after 12.0 Å. DFT was run at 2 of its 6 tops, and at 0 of rival paths.", "highest_top": {"energy_above_the_free_gas_eV": {"r²SCAN+rVV10": 1.35, "rev-vdW-DF2": 1.37, "PBE0-D3(BJ)": 1.37, "r²SCAN": 1.76}, "r²SCAN+rVV10": {"it_is": "a converged saddle", "zero-point_energy_above_the_free_gas's_eV": 0.01, "gas's_wavenumbers_per_cm": [70, 130], "nearest_contacts_Å": "Xe···H 2.69, Xe···O 2.99, Xe···O 3.01, Xe···O 3.11, Xe···O 3.18, Xe···Si 3.34", "gas's_Bader_charge": 0.06, "from_its_centre_to_the_untouched_film's_nearest_atom_Å": 1.1, "film's_largest_move_Å": "H 3.22", "film's_strain_energy_eV": 1.07, "film's_bonds_changed": "none", "film's_atoms_within_4_Å_of_that_centre": "H -0.30 2.66 0.28; O -1.81 0.86 -2.21; O 2.25 -0.70 1.87; O 0.45 1.13 2.86; O -2.34 -1.56 -1.48; Si -1.82 -0.67 -2.71; O -0.31 -1.03 -3.18; O 3.11 -1.11 -0.63; O -1.87 -0.07 2.80; O 2.15 0.01 -2.83; Si 1.77 0.23 3.11; O -0.78 3.47 0.49; Si 3.48 -0.50 0.83; Si -1.07 1.21 3.38; H -2.30 -2.53 -1.57; O 3.62 1.11 0.69; O -0.26 3.11 -2.43; Si -1.68 2.36 -2.76"}}, "barrier_to_diffusion_eV": {"r²SCAN+rVV10": 1.44, "rev-vdW-DF2": 1.36, "PBE0-D3(BJ)": 1.46, "r²SCAN": 1.48}, "the_step_across_that_top_in_r²SCAN+rVV10": {"gas's_move_Å": 5.7, "film's_largest_move_Å": 1.0, "smallest_ring_found_that_the_gas_passes_through": "Si₁₀O₁₀", "top_above_the_minima_on_its_two_sides,_at_the_relaxations'_settings_eV": [0.91, 0.26]}}}, "run_times": ["r²SCAN+rVV10 relaxation and vibrations of the free gas, in VASP (1 atoms): 48 s on 16 vCPUs (AMD EPYC).", "single points in r²SCAN+rVV10, then rev-vdW-DF2, then r²SCAN, then PBE0-D3(BJ), in VASP, 16 runs (1 to 118 atoms): 169 to 1,963 s each on 16 vCPUs (AMD EPYC, Intel Xeon).", "r²SCAN+rVV10 relaxation of the film alone, in VASP, 10 runs (117 atoms): 204 to 2,085 s each on 16 vCPUs (AMD EPYC, Intel Xeon).", "the search for sites and paths with the learned potential PET-MAD-S 1.6, 5 runs (118 atoms): 1,533 to 3,350 s each on 16 vCPUs (AMD EPYC, Intel Xeon).", "r²SCAN+rVV10 relaxation of the gas at a site, in VASP, 12 runs (118 atoms): 203 to 346 s each on 16 vCPUs (AMD EPYC, Intel Xeon).", "r²SCAN+rVV10 search for the saddle at a top, in VASP, 21 runs (118 atoms): 372 to 2,481 s each on 16 vCPUs (AMD EPYC, Intel Xeon).", "r²SCAN+rVV10 relaxations from both sides of the highest top, in VASP, 5 runs (118 atoms): 1,012 to 3,514 s each on 16 vCPUs (AMD EPYC, Intel Xeon).", "single points in r²SCAN+rVV10, in VASP, 10 runs (117 atoms): 230 to 416 s each on 16 vCPUs (AMD EPYC, Intel Xeon).", "r²SCAN+rVV10 vibrations of the gas in the held film, in VASP, 10 runs (118 atoms): 385 to 861 s each on 16 vCPUs (AMD EPYC, Intel Xeon)."]}